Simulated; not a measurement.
{"formula": "CaLu2O4", "space_group": "Pnma", "property": "point defect", "of": {"defect": "Zr on Lu's site", "site": ["Lu", "4c", 0.0769, 0.25, 0.8895]}, "method": {"name": "DD-RSH-CAM supercell at one k-point, with the atoms held where r²SCAN left them after a search in PBEsol, and corrected for its size", "program": "VASP 6.6.1, with our DFT code for the band gap and the permittivities, and pydefect 0.10.1 for the correction", "known_error": "Seventeen donors' levels were 0.19 eV from measured ones on average, but the six deeper than 0.1 eV were 0.4 off and the worst 1.7."}, "notes": ["Charges from +1 to −1 were calculated, in a supercell of 84 atoms whose images lie 9.7 Å apart. There, at one mean-value k-point, away from Γ, VASP relaxed twelve defect structures with PBEsol, and then, with r²SCAN, the best at each charge that the defect held. A relaxation stops, often at its first step in the second functional, once it is predicted to gain under 4 meV more in the first or 8 meV in the second, and that gain is counted. One that runs out of steps may have up to 50 meV left. The size correction (after Kumagai and Oba) uses a static permittivity of 18 to 48 by axis. Of two sites it is on the one that is lowest at a charge of +1, by 0.27 eV in PBEsol. Its other charges were started only there, and on another site its levels may differ.", "VASP then ran DD-RSH-CAM on four of the defect's structures and on the perfect cell, with the atoms held. Those are the states that were stable in r²SCAN or might become so, with any other spin that lay lowest in PBEsol but that neither of the two could hold, and the hybrid hasn't tested any other charge. The valence-band top is the perfect cell's highest level, moved by r²SCAN's step from its k-point to the true top, and the gap of 6.9 eV is DD-RSH-CAM's by our DFT code. DD-RSH-CAM's share of exact exchange falls from 100% at short range to 25% at long range, which is the inverse of the crystal's electronic permittivity, and is half way between at 0.3 Å.", "Each charge's spin was chosen at a k-point that splits degenerate levels, and in PBEsol unless another came close there, so a higher one may be the true one. Only the nearest neighbours are listed, so longer bonds may be left out.", "The remaining notes are on the crystal's structure and ground state.", "The gap in r²SCAN is typically 20 to 30% too narrow, by our tests."], "caution": "Some of these results are doubtful; see the notes after them.", "values": {"host_band_gap_eV": 6.85, "stable_charges": [1, 0, -1], "further_charges_may_be_stable": true, "transition_levels": [{"charges": "+1/0", "above_valence_band_eV": 6.22, "below_conduction_band_eV": 0.63}, {"charges": "0/-1", "above_valence_band_eV": 6.31, "below_conduction_band_eV": 0.54}]}, "structure": {"cell": {"a": 9.692, "b": 3.285, "c": 11.549}, "sites": [["Ca", "4c", 0.2454, 0.25, 0.1489], ["Lu", "4c", 0.0769, 0.25, 0.8895], ["Lu", "4c", 0.0786, 0.25, 0.3876], ["O", "4c", 0.0781, 0.25, 0.5801], ["O", "4c", 0.2866, 0.25, 0.8185], ["O", "4c", 0.3685, 0.25, 0.5214], ["O", "4c", 0.491, 0.25, 0.2858]], "relaxed_in": "r²SCAN", "starting_structure": "a measured one from the Crystallography Open Database"}, "ground_state": {"method": "r²SCAN", "program": "our DFT code", "energy_above_hull_meV_per_atom": 32, "magnetic_order": "none"}, "notes_on_the_results": {"notes": ["As the Fermi level rises through the gap, the defect's charge goes from +1 to 0, then −1. (+1/0) lies 6.22 eV above the valence-band top and 0.63 eV below the conduction-band bottom. (0/−1) lies 6.31 eV above the valence-band top and 0.54 eV below the conduction-band bottom.", "Counting from the valence-band top, the study from r²SCAN's energies, in HSE06's gap of 5.3 eV, has (+1/0) at 4.73 eV. That puts (+1/0) 0.62 eV below HSE06's conduction-band bottom. That study's energy at a charge of 0 isn't plain r²SCAN's, whose self-interaction tends to spread a carrier. The trapped electron's energy is taken from its orbital, as calculated in the same structure without that carrier.", "At a charge of +1, it has 6 O at 2.05 to 2.18 Å, where Lu had 6 O at 2.14 to 2.30 Å. At a charge of 0, with one unpaired electron and 76% of the atoms' spin on one Zr, it has 6 O at 2.11 to 2.29 Å, where Lu had 6 O at 2.14 to 2.30 Å. At a charge of −1, it has 6 O at 2.13 to 2.29 Å, where Lu had 6 O at 2.14 to 2.30 Å.", "With self-interaction taken out, the study in r²SCAN traps an electron 0.62 eV from the conduction-band bottom, at a charge of 0. Methods can differ by half an eV or more on such a carrier, even on one structure.", "Where Zr has a partly filled d or f shell, its levels are less sure, since its structures and spins come from semilocal functionals, and a hybrid too can misplace such a shell. At a charge of −1 the extra electrons spread widely from each of the search's usual starting structures that settled in PBEsol, whose conduction band lies too low. So four distorted starting structures were relaxed again at a k-point where that band lies 0.70 eV higher. The lowest structure that kept those electrons localised was relaxed in r²SCAN at the usual k-point, and kept them there too.", "No starting structure put a second electron into the first one's distortion, so a state with two may lie lower than any here, which would deepen its level or add one.", "The charge 0 is stable by only 0.04 eV, which is within this method's error, so it may not be stable at all. In our tests on nine oxides of Zn, Cd or main-group metals, DD-RSH-CAM's gap was always wider than the measured one, by 0.7 eV on average. So this gap may be too wide, and levels may lie nearer one edge or both than is given."]}, "run_times": {"this_property": ["Our DFT code, r²SCAN DFPT permittivity and Born charges with their ground state (28 atoms, 24 k-points, further k-points of its own for the field's response): 27 s on 16 vCPUs (AMD EPYC).", "Our DFT code, RPA@r²SCAN dielectric matrix at one q-point with its ground state (28 atoms, 3 k-points, 1,534 empty bands, 150 eV screening cutoff): 67 s on 16 vCPUs (Intel Xeon).", "Our DFT code, DD-RSH-CAM single point (28 atoms, 12 k-points): 2.0 min on 16 vCPUs (AMD EPYC).", "Our DFT code, r²SCAN single point (28 atoms, 24 k-points): 21 s on 4 vCPUs (Intel Xeon 6975P-C).", "Our DFT code, HSE06 single point (28 atoms, 12 k-points): 70 s on 16 vCPUs (Intel Xeon).", "Our DFT code, r²SCAN single point with band energies (28 atoms, 81 k-points, bands at 4 k-points): 30 s on 4 vCPUs (Intel Xeon 6975P-C).", "Our DFT code, r²SCAN DFPT Γ-point phonons, permittivity and Born charges with their ground state (28 atoms, 24 k-points, further k-points of its own for the field's response): 1.8 min on 16 vCPUs (AMD EPYC).", "pydefect, finite-size charge corrections, 20 runs: 2 to 6 s each on 4 vCPUs, summing to 54 s.", "Its runs, timed or not, include those on the perfect crystal, and the semilocal search for the defect's structures."]}}